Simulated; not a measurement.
{"formula": "BaCe2FeS5", "space_group": "I4/mcm", "property": "surface energy and band edges", "of": {"face": "(0 0 1)", "terminations": ["0.5 Ba (out of BaFe), with 2 S at 1.56 Å beneath it as cut", "Ba0.5Fe (out of BaFe), with 2 S at 1.49 Å beneath it as cut"]}, "method": {"name": "r²SCAN on a slab", "program": "dft", "known_error": "We haven't tested such a face's values against measurement."}, "notes": ["The slab was started in the crystal's magnetic order, and no other was tried at the face.", "Its f electrons can settle in other orbitals than the crystal's, which isn't checked directly. In our tests that moved a metal's surface energy by about 0.1 J/m², and made an oxide's far too high.", "The surface stress is rough: in our test on one face of a metal, it went from 0.8 to 1.9 N/m with the mesh and the thickness.", "The moments are sizes, for each element's outermost atoms, however deep those lie. Each is within a sphere whose radius is about 0.4 of its atom's shortest bond, so a change in that bond at the face changes the value by that alone.", "The cut shares one plane's atoms unevenly between the two sides, and a face that ends in a whole plane can have very different values.", "The cut breaks 15.9 Ba–S (3.38 to 3.41 Å) and 6.4 Fe–S (2.30 to 2.31 Å) bonds per nm², for the two new faces together.", "The slab's two sides differ, so its energy and stress are their means, and any pair of numbers is in the order of the terminations.", "The slab's atoms weren't shaken in DFT, so any distortion that orders the orbitals at the face may have been missed. In our tests with a U on six faces whose ions have a choice of orbitals, shaking lowered two surface energies, by 12 and 23%.", "The slab is bare and stoichiometric. A learned potential (PET-OMat) chose its cut and starting positions, from which r²SCAN relaxed it, with its middle held. A reconstruction may have been missed.", "The remaining notes are on the crystal's structure and ground state.", "r²SCAN leaves the 4f electron of trivalent Ce at the Fermi level, which can make an insulator a metal. A partly filled 4f shell has several states in r²SCAN, and a calculation can end in one that is up to 0.1 eV per atom above the lowest.", "Beside the open 4f shell of trivalent Ce, Eu or Yb, the gap in r²SCAN usually opens at the 4f levels, and was 4 to 8 times too narrow in our tests on five oxides.", "r²SCAN can choose the wrong magnetic order, or give one to a crystal that really has none."], "caution": "Some of these results are doubtful; see the notes after them.", "structure": {"cell": {"a": 7.925, "c": 13.558}, "sites": [["Ba", "4a", 0, 0, 0.25], ["Ce", "8h", 0.1622, 0.6622, 0], ["Fe", "4b", 0, 0.5, 0.25], ["S", "4c", 0, 0, 0], ["S", "16l", 0.149, 0.649, 0.3638]], "relaxed_in": "r²SCAN", "starting_structure": "a calculated one from the Materials Project", "slab": {"atoms": 54, "thickness_A": 20.3, "surface_cell": {"a": 7.93, "b": 7.93, "gamma": 90.0}}}, "values": {"mean_surface_energy_J_per_m2": 0.85, "ionisation_energy_eV": null, "electron_affinity_eV": null, "mean_tensile_surface_stress_averaged_over_directions_N_per_m": 0.1, "outer_atoms_move_out_from_slab_middle_A": [{"Ba": -0.58}, {"Fe": -0.59, "Ba": -0.24}], "moment_within_spheres_of_topmost_atoms_μB": [{"Ce": 0.78, "Fe": 3.27}, {"Ce": 0.98, "Fe": 2.95}], "their_moment_within_spheres_in_the_crystal_μB": [{"Ce": 1.0, "Fe": 3.2}, {"Ce": 1.0, "Fe": 3.2}]}, "ground_state": {"method": "r²SCAN", "program": "dft", "energy_above_hull_meV_per_atom": 6, "magnetic_order": "ferromagnetic", "kind_of_order_is_decided_in_this_method": false}, "notes_on_the_results": {"notes": ["Those differ slightly, which adds to the error of any difference between the runs, and can by itself fail a check.", "Once relaxed, the slab seems to have an electric field inside, which tilts its levels from one face to the other. So its levels are unreliable, and aren't given as values.", "Relaxing forms new Fe–S bonds of 2.25 Å in place of severed ones.", "It moves Fe atoms by up to 1.3 Å, so the values are of a face that has rearranged, and may no longer end as it was cut.", "The slab has no gap. That may be because its faces have states of their own or charge passes between them, but also because its d or f electrons have filled other orbitals than in the crystal, so all its values are doubtful.", "Another cut of this face gives 0.72 J/m², as the mean of its two sides.", "The remaining notes are on the crystal's structure and ground state.", "The magnetic order is undecided, since an order that lay near or below parallel spins in rougher runs has no final run on this structure.", "A distortion to a lower symmetry shifts atoms by up to 0.05 Å, which is averaged out in the structure that is given."]}, "run_times": {"this_property": ["The learned potential PET-OMat, first guess at the structure, which DFT may not use (18 atoms): 7 s on 4 vCPUs (AMD EPYC).", "The learned potential PET-OMat, screening and relaxations of candidate slabs, 4 runs (at most 96 atoms): from 58 s (1 face) to 5.2 min (12 faces) on 16 vCPUs (AMD EPYC), summing to 9.1 min.", "r²SCAN single point, 27 runs (spin-polarised): from 60 s (18 atoms, 104 k-points) to 36 min (72 atoms, 28 k-points, cell with vacuum) on 16 vCPUs, summing to 4.7 h.", "r²SCAN single point, 11 runs (spin-polarised): from 18 min (36 atoms, 280 k-points) to 55 min (108 atoms, 28 k-points, cell with vacuum) on 32 vCPUs (Intel Xeon), summing to 6.6 h.", "r²SCAN relaxation in a fixed cell, 12 runs (spin-polarised, cell with vacuum): from 2.9 min (54 atoms, 9 k-points, 6 steps) to 30 min (54 atoms, 25 k-points, 5 steps) on 16 vCPUs, summing to 1.9 h.", "r²SCAN relaxation in a fixed cell, 6 runs (15 k-points, spin-polarised, cell with vacuum): from 15 min (72 atoms, 5 steps) to 64 min (108 atoms, 8 steps) on 32 vCPUs (Intel Xeon), summing to 3.5 h.", "HSE06 single point with band energies, 2 runs (18 atoms, 16 k-points, bands at 6 k-points, spin-polarised): 37 to 61 min each on 16 vCPUs (AMD EPYC).", "PBEsol+U single point, with its SCF unconverged (18 atoms, 8 k-points, spin-polarised): 3.6 min on 16 vCPUs (AMD EPYC).", "PBEsol+U single point, with its SCF unconverged (18 atoms, 8 k-points, spin-polarised): 9.1 min on 4 vCPUs (AMD EPYC).", "PBEsol+U single point, 2 runs (18 atoms, 8 k-points, spin-polarised): 3.9 to 12 min each on 4 vCPUs (AMD EPYC).", "PBEsol+U search for the lowest filling of the orbitals (18 atoms, 8 k-points, spin-polarised, light settings): 14 min on 4 vCPUs (AMD EPYC).", "r²SCAN single point with band energies (18 atoms, 16 k-points, bands at 1 k-point, spin-polarised): 11 min on 4 vCPUs (Intel Xeon).", "r²SCAN single point with band energies (18 atoms, 48 k-points, bands at 1 k-point, spin-polarised): 5.2 min on 16 vCPUs (Intel Xeon).", "HSE06 single point, with its SCF unconverged, 8 runs (72 atoms, 6 k-points, spin-polarised, cell with vacuum): 56 to 90 min each on 32 vCPUs (Intel Xeon), summing to 10 h.", "HSE06 single point, with its SCF unconverged, 4 runs (36 atoms, 9 k-points, spin-polarised, cell with vacuum): 9.0 to 20 min each on 16 vCPUs, summing to 61 min.", "r²SCAN single point with band energies, 2 runs (108 atoms, 28 k-points, bands at 17 k-points, spin-polarised, cell with vacuum): 36 to 41 min each on 32 vCPUs (Intel Xeon).", "r²SCAN single point with band energies (54 atoms, 49 k-points, bands at 20 k-points, spin-polarised, cell with vacuum): 14 min on 16 vCPUs (AMD EPYC).", "r²SCAN single point (18 atoms, 80 k-points, spin-polarised): 4.3 min on 16 vCPUs (AMD EPYC).", "r²SCAN single point (18 atoms, 490 k-points, spin-polarised): 36 min on 32 vCPUs (Intel Xeon).", "r²SCAN single point, with its SCF unconverged (18 atoms, 490 k-points, spin-polarised): 19 min on 16 vCPUs (AMD EPYC).", "Together these used 872 vCPU-hours.", "These runs were for 7 cuts of its faces together."]}}